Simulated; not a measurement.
{"material": "amorphous Nb₅₆Ti₃₈Zn₆ oxide", "family": "optical oxide films and glasses", "design": {"base": "Nb", "second": "Ti", "second_percent": 38, "third": "Zn", "third_percent": 6, "fourth": null, "fourth_percent": 0}, "nominal_atomic_percent": {"Nb": 17.39, "O": 68.94, "Ti": 11.8, "Zn": 1.86}, "method": "One cell of this glass, which learned potentials quenched from the melt and DFT then relaxed. One cell's values scatter about the glass's. Springs kept the hot anions from pairing. So fast a quench leaves more disorder than a real glass has, and the composition may really crystallise or unmix. VASP then calculated the cells in r²SCAN+rVV10 at one k-point, without spin. A cell counts as relaxed if no force is over 0.15 eV/Å. A learned potential proposes how the ions follow a strain or a field, and directions in which it slides are pinned. That can leave one cell's modulus a fifth too high. The moduli are Voigt's averages, an upper bound. Neighbours are counted within 1.32 times the cation's usual distance to its three nearest anions, and their means are over the cations. The mean bond length averages each kind of bond's median. The formation energy is from the elements' crystals and molecules, whose runs had their own cutoff and k-meshes, with no correction. The electrons' responses are plain r²SCAN's. The spectrum is of independent electrons on a finer mesh, with the empty bands raised by HSE06's shift. Tauc's line is fitted where α is 30,000 to 200,000 per cm, and no gap is given where it ends well below the cells' lowest transitions. The index is at 633 nm, from ε∞ in a finite field, with that spectrum's dispersion.", "check_against_measurements": {"summary": "Against measurements on dense films and bulk glasses of oxides and oxynitrides, this method's mean error, and its root-mean-square error in a change, were: density 1% low and 5% (45 cases); Young's modulus 18% low and 21% (29 cases); index 1% high and 3% (34 cases); dielectric constant κ 3% low and 37% (76 cases); Tauc gap 13% low and 23% (31 cases, and 1 with no value). Over amorphous materials of all sorts, they were 1% high and 2% for 50 bond lengths, and 1% high and 13% for 53 coordination numbers. No formation energy or thermal conductivity was compared.", "properties": {"density": {"bar": "met", "least_change_taken_as_resolved": "12%"}, "Young's modulus": {"bar": "missed, with an error in a change of 21% (23% among films), against a bar of 11% and 64% for predicting no change", "least_change_taken_as_resolved": "26%"}, "refractive index": {"bar": "missed, with an error in a change of 4.1% among films, against a bar of 3.5% and 19% for predicting no change", "least_change_taken_as_resolved": "7%"}, "dielectric constant κ": {"bar": "missed, with an error in a change of 37% (45% among films), against a bar of 15% and 90% for predicting no change", "least_change_taken_as_resolved": "57%"}, "Tauc gap": {"bar": "missed, with an error in a change of 23%, against a bar of 9% and 39% for predicting no change", "least_change_taken_as_resolved": "26%"}, "mean bond length": {"bar": "missed, with an error in a change of 2.7% among films, against a bar of 2% and 22% for predicting no change", "least_change_taken_as_resolved": "4%"}, "mean coordination number": {"bar": "missed, with an error in a change of 13% (15% among films), against a bar of 10% and 69% for predicting no change", "least_change_taken_as_resolved": "17%"}}}, "atoms_in_the_cell": {"Nb": 18, "O": 71, "Ti": 12, "Zn": 2}, "density_g_per_cm3": 4.376, "youngs_modulus_gpa": 90.843, "mean_coordination": 5.781, "mean_bond_length_angstrom": 1.964, "formation_energy_ev_per_atom": -2.955, "static_dielectric_constant": 23.234, "refractive_index": 2.281, "tauc_gap_ev": 4.017, "bulk_modulus_gpa": 83.523, "shear_modulus_gpa": 34.443, "electronic_dielectric_constant": 4.912, "hse06_gap_between_levels_at_gamma_ev": 4.082, "failures": [], "structure_from_the_learned_potential": {"cubic_cell_side_angstrom": 11.031, "positions_angstrom": {"Nb": [[10.521, 6.109, 6.669], [3.995, 4.932, 0.466], [1.454, 9.844, 2.143], [6.614, 4.66, 2.783], [4.794, 4.736, 8.034], [0.957, 10.202, 5.223], [9.436, 2.931, 4.359], [8.603, 9.04, 5.749], [10.906, 0.697, 10.676], [1.284, 6.72, 0.133], [10.053, 3.305, 8.862], [4.377, 10.316, 9.367], [5.529, 10.946, 6.383], [7.406, 1.35, 2.011], [1.052, 9.034, 8.247], [0.11, 3.661, 1.144], [7.719, 10.291, 9.023], [2.917, 5.103, 5.39]], "O": [[4.351, 0.373, 7.823], [1.2, 2.368, 10.793], [1.18, 5.622, 5.748], [9.12, 4.708, 5.072], [9.039, 10.994, 10.078], [8.094, 6.054, 10.214], [0.182, 9.743, 9.745], [6.644, 5.626, 4.302], [7.07, 7.429, 6.151], [3.453, 6.778, 1.008], [9.964, 1.836, 0.718], [1.918, 4.87, 0.38], [10.469, 10.195, 1.33], [10.908, 4.307, 7.585], [10.529, 7.101, 10.547], [5.799, 6.577, 8.59], [8.802, 5.787, 7.421], [9.661, 7.386, 5.522], [7.049, 10.063, 5.561], [8.824, 7.826, 1.321], [0.184, 9.108, 3.558], [5.566, 2.959, 8.887], [7.895, 10.507, 1.602], [0.097, 7.375, 7.828], [1.916, 7.366, 9.637], [0.139, 2.606, 4.751], [6.18, 0.21, 10.007], [7.172, 0.597, 7.669], [1.525, 2.816, 2.142], [7.962, 5.278, 1.734], [10.86, 5.567, 1.49], [3.842, 0.717, 10.528], [2.585, 9.68, 3.804], [9.954, 3.499, 2.566], [6.928, 2.332, 0.473], [5.874, 9.4, 8.094], [6.308, 7.516, 1.13], [5.769, 1.785, 6.035], [3.619, 3.931, 6.89], [8.318, 3.006, 8.521], [0.571, 0.361, 3.346], [8.952, 1.077, 3.334], [4.826, 4.6, 2.231], [10.764, 1.558, 8.946], [1.711, 8.665, 6.068], [2.747, 3.512, 4.403], [7.334, 2.965, 3.261], [8.416, 9.009, 3.626], [0.49, 10.432, 7.175], [8.738, 9.385, 7.586], [4.582, 0.049, 4.724], [5.75, 0.834, 2.429], [5.549, 9.21, 2.663], [7.643, 8.677, 10.021], [10.143, 4.229, 10.507], [3.054, 1.032, 2.594], [2.017, 0.764, 5.362], [6.562, 4.358, 6.829], [2.806, 9.547, 8.711], [3.396, 6.406, 4.204], [3.691, 4.879, 9.473], [9.928, 10.334, 5.2], [4.29, 6.259, 6.684], [5.628, 5.457, 10.915], [4.841, 8.693, 10.418], [1.233, 8.171, 1.37], [4.579, 8.947, 6.045], [1.539, 0.137, 0.609], [4.074, 2.916, 0.381], [3.39, 9.661, 1.516], [8.476, 2.247, 5.867]], "Ti": [[4.314, 10.678, 3.057], [9.76, 10.381, 3.089], [7.135, 2.397, 7.057], [2.594, 1.753, 0.832], [7.382, 8.818, 2.123], [4.552, 8.259, 1.121], [5.468, 1.961, 10.368], [7.66, 5.562, 6.007], [1.804, 1.953, 3.993], [9.251, 6.168, 0.638], [6.639, 6.999, 10.223], [5.498, 7.745, 7.028]], "Zn": [[3.23, 8.149, 4.926], [9.727, 8.912, 10.903]]}}, "structure_relaxed_by_dft": {"cubic_cell_side_angstrom": 11.006, "positions_angstrom": {"Nb": [[10.496, 6.078, 6.619], [3.978, 4.909, 0.486], [1.472, 9.832, 2.153], [6.597, 4.657, 2.758], [4.787, 4.737, 8.034], [0.949, 10.19, 5.231], [9.425, 2.933, 4.357], [8.566, 9.02, 5.744], [10.873, 0.695, 10.646], [1.282, 6.705, 0.139], [10.003, 3.323, 8.84], [4.363, 10.274, 9.357], [5.502, 10.94, 6.377], [7.427, 1.361, 1.983], [1.04, 8.998, 8.213], [0.12, 3.651, 1.145], [7.689, 10.263, 9.007], [2.918, 5.087, 5.357]], "O": [[4.31, 0.364, 7.808], [1.192, 2.364, 10.77], [1.174, 5.614, 5.696], [9.119, 4.712, 5.066], [9.019, 10.978, 10.048], [8.082, 6.043, 10.158], [0.185, 9.741, 9.714], [6.636, 5.623, 4.274], [7.036, 7.426, 6.158], [3.442, 6.76, 1.005], [9.906, 1.812, 0.731], [1.921, 4.846, 0.388], [10.452, 10.169, 1.332], [10.866, 4.294, 7.541], [10.506, 7.096, 10.521], [5.777, 6.553, 8.576], [8.774, 5.751, 7.413], [9.586, 7.345, 5.503], [7.016, 10.037, 5.547], [8.81, 7.79, 1.312], [0.192, 9.08, 3.565], [5.556, 2.946, 8.859], [7.897, 10.481, 1.614], [0.078, 7.353, 7.791], [1.918, 7.319, 9.602], [0.155, 2.599, 4.734], [6.166, 0.21, 9.993], [7.127, 0.601, 7.644], [1.523, 2.801, 2.143], [7.963, 5.256, 1.71], [10.859, 5.558, 1.492], [3.842, 0.708, 10.524], [2.604, 9.651, 3.8], [9.926, 3.498, 2.566], [6.941, 2.365, 0.456], [5.852, 9.389, 8.093], [6.292, 7.46, 1.16], [5.721, 1.813, 6.022], [3.615, 3.946, 6.863], [8.266, 3.018, 8.511], [0.58, 0.358, 3.347], [8.946, 1.072, 3.336], [4.793, 4.555, 2.245], [10.735, 1.593, 8.93], [1.704, 8.643, 6.074], [2.765, 3.488, 4.383], [7.328, 2.964, 3.247], [8.404, 8.979, 3.62], [0.471, 10.425, 7.162], [8.722, 9.371, 7.583], [4.598, 0.083, 4.693], [5.75, 0.836, 2.347], [5.551, 9.189, 2.652], [7.605, 8.672, 10.035], [10.113, 4.245, 10.497], [3.037, 1.01, 2.582], [2.026, 0.756, 5.368], [6.534, 4.353, 6.802], [2.797, 9.505, 8.707], [3.415, 6.388, 4.177], [3.676, 4.847, 9.465], [9.9, 10.31, 5.199], [4.258, 6.27, 6.676], [5.619, 5.439, 10.906], [4.851, 8.646, 10.4], [1.236, 8.17, 1.362], [4.557, 8.96, 6.043], [1.538, 0.129, 0.593], [4.069, 2.904, 0.381], [3.401, 9.644, 1.504], [8.453, 2.237, 5.858]], "Ti": [[4.343, 10.661, 3.035], [9.742, 10.357, 3.083], [7.107, 2.4, 7.04], [2.598, 1.727, 0.819], [7.386, 8.775, 2.111], [4.549, 8.234, 1.133], [5.47, 1.963, 10.354], [7.644, 5.566, 6.001], [1.819, 1.94, 3.987], [9.243, 6.123, 0.616], [6.618, 6.973, 10.214], [5.453, 7.739, 7.025]], "Zn": [[3.224, 8.126, 4.917], [9.707, 8.895, 10.875]]}}, "run_times": ["melt and quench on the learned potential PET-MAD-S 1.6 (with VASP's single points, to correct its pressure), 6 runs (96 to 103 atoms): 4,114 to 8,806 s each on 4 vCPUs (AMD EPYC, Intel Xeon).", "r²SCAN+rVV10 relaxation in VASP, 6 runs (96 to 103 atoms): 718 to 11,424 s each on 16 vCPUs (AMD EPYC, Intel Xeon).", "r²SCAN response to a field in VASP, 4 runs (103 atoms): 2,082 to 3,662 s each on 16 vCPUs (AMD EPYC, Intel Xeon).", "r²SCAN response to a field in VASP (again, by damped steps, as the Born charges had missed their sum rule) (103 atoms): 6,234 s on 16 vCPUs (AMD EPYC).", "r²SCAN+rVV10 force constants in VASP, 4 runs (103 atoms): 1,138 to 2,156 s each on 16 vCPUs (AMD EPYC, Intel Xeon).", "r²SCAN+rVV10 elastic constants in VASP, 6 runs (96 to 103 atoms): 1,794 to 5,217 s each on 16 vCPUs (AMD EPYC, Intel Xeon).", "HSE06 levels in VASP, 4 runs (103 atoms): 381 to 522 s each on 16 vCPUs (AMD EPYC).", "r²SCAN optical spectrum in VASP, 4 runs (103 atoms): 956 to 1,370 s each on 16 vCPUs (AMD EPYC)."]}